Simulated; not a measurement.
{"formula": "HoAu", "space_group": "Pm-3m", "property": "surface energy and work function", "of": {"face": "(1 0 0)", "termination": "half a plane of Au, with Ho at 1.78 Å beneath it as cut"}, "method": {"name": "r²SCAN on a slab", "program": "our DFT code", "known_error": "In our r²SCAN tests, work functions were 0.2 eV too low on average and up to 0.7 (37 faces of 16 crystals), and five elements' mean surface energies within 21% of measurement; compounds' are untested."}, "notes": ["The surface stress is rough: in our test on one face of a metal, it went from 0.8 to 1.9 N/m with the mesh and the thickness.", "The cut leaves half of one plane on each side, and a face that ends in a whole plane can have very different values.", "The cut breaks 31.7 Ho–Au (3.08 Å), 23.8 Au–Au (3.55 Å) and 7.9 Ho–Ho (3.55 Å) bonds per nm², for the two new faces together.", "The slab is bare and stoichiometric. A learned potential (PET-OMat) chose its cut and starting positions, from which r²SCAN relaxed it. A reconstruction may have been missed, and no other thickness was tried.", "The values leave out spin–orbit coupling.", "The remaining notes are on the crystal's structure and ground state.", "A real form can lie above another if it is made at high pressure or temperature. DFT can also misrank two forms, as r²SCAN puts rutile above anatase, and hcp Co above bcc.", "Ho is calculated as trivalent, with its 4f electrons held in the core, so their moment and levels are left out. Its PAW file is pslibrary's, regenerated with an added f projector that was set by agreement with VASP.", "The ground state's values with spin–orbit coupling are our DFT code's without it, plus the changes that VASP finds in r²SCAN, since our DFT code can't add it with our PAW files that hold 4f electrons in the core."], "values": {"surface_energy_J_per_m2": 1.27, "work_function_eV": 4.13, "tensile_surface_stress_averaged_over_directions_N_per_m": 0.4, "outer_atoms_move_out_from_slab_middle_A": {"Au": -0.28}}, "structure": {"cell": {"a": 3.553}, "sites": [["Ho", "1a", 0, 0, 0], ["Au", "1b", 0.5, 0.5, 0.5]], "relaxed_in": "r²SCAN", "starting_structure": "a measured one from the Crystallography Open Database", "slab": {"atoms": 16, "thickness_A": 14.2, "surface_cell": {"a": 5.02, "b": 5.02, "gamma": 90.0}}}, "ground_state": {"method": "r²SCAN", "program": "our DFT code", "energy_above_hull_meV_per_atom": 36, "magnetic_order_without_4f_moments": "none"}, "notes_on_the_results": {"notes": ["Another cut of this face gives 1.44 J/m², as the mean of its two sides.", "The remaining notes are on the crystal's structure and ground state.", "The crystal lies 36 meV per atom above another structure of this formula, one from the Materials Project in space group Cmcm."]}, "run_times": {"this_property": ["The learned potential PET-OMat, first guess at the structure, which DFT may not use (2 atoms): 10 s on 4 vCPUs (AMD EPYC).", "The learned potential PET-OMat, screening and relaxations of candidate slabs, 3 runs (at most 112 atoms): from 21 s (1 face) to 50 s (7 faces) on 16 vCPUs, summing to 95 s.", "Our DFT code, r²SCAN relaxation in a fixed cell, 4 runs (cell with vacuum): from 12 s (16 atoms, 64 k-points, 4 steps) to 39 s (32 atoms, 40 k-points, 5 steps) on 16 vCPUs, summing to 86 s.", "Our DFT code, r²SCAN relaxation in a fixed cell (8 atoms, 121 k-points, cell with vacuum, 4 steps): 71 s on 4 vCPUs (Intel Xeon).", "Our DFT code, r²SCAN single point, 4 runs (cell with vacuum): from 10 s (16 atoms, 121 k-points) to 1.8 min (32 atoms, 77 k-points) on 16 vCPUs, summing to 3.1 min.", "Our DFT code, r²SCAN single point, 6 runs: from 34 s (4 atoms, 2,299 k-points) to 3.3 min (4 atoms, 2,464 k-points) on 4 vCPUs (Intel Xeon), summing to 8.7 min.", "Together these used 2.3 vCPU-hours.", "These runs were for 5 cuts of its faces together."]}}